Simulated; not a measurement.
{"formula": "MgRhIrSn", "space_group": "F-43m", "property": "Mössbauer parameters", "of": {"nucleus": "193Ir"}, "method": {"name": "r²SCAN", "program": "dft", "known_error": "In our tests its isomer shifts missed 7 measured ones by 0.12 mm/s on average, of a range of 2.5, but none was in an alloy."}, "notes": ["The parameters are for atoms at rest. They are calculated with harder PAW data than usual. Velocities are for the γ ray of 73 keV.", "The isomer shift is against Ir metal, from the density at the nucleus by a straight line that is fitted to the measured shifts of 7 sites. So few sites make the known error itself unsure, and five of them are complex ions, which we calculated in salts of our own choice.", "The values leave out spin–orbit coupling."], "values": {"sites": {"Ir": {"isomer_shift_mm_per_s": -1.05, "quadrupole_splitting_mm_per_s": 0}}}, "structure": {"cell": {"a": 6.298}, "sites": [["Mg", "4a", 0, 0, 0], ["Rh", "4c", 0.25, 0.25, 0.25], ["Ir", "4d", 0.75, 0.75, 0.75], ["Sn", "4b", 0.5, 0.5, 0.5]], "relaxed_in": "r²SCAN", "starting_structure": "a calculated one from the Open Quantum Materials Database"}, "ground_state": {"method": "r²SCAN", "program": "dft", "energy_above_hull_meV_per_atom": 1, "magnetic_order": "none"}, "notes_on_the_results": {"notes": ["By Löwdin's projections, Ir's d orbitals hold 8.44 electrons. These counts move charge from anions to cations, so they compare only between sites with like neighbours, and to about 0.03 electron."]}, "run_times": {"this_property": ["r²SCAN single point with electric field gradients, 2 runs (4 atoms, 800 eV cutoff): 41 s (18×18×18 k-mesh) and 66 s (25×25×25 k-mesh) on 4 vCPUs (AMD EPYC).", "r²SCAN single point (4 atoms, 15×15×15 k-mesh): 13 s on 4 vCPUs (AMD EPYC).", "Together these used 8.0 vCPU-minutes."]}}